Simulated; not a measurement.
{"formula": "KLiUTe3", "space_group": "Cmcm", "property": "a calculation that gave no result", "of": {"calculation": "a fit to the energies of spin orders", "settings": {"transition": "Néel"}}, "method": {"name": "a fit to the energies of spin orders, for the crystal as relaxed in r²SCAN+rVV10", "program": "The DFT code for the ground state"}, "notes": ["The remaining notes are on the crystal's structure and ground state.", "A partly filled 5f shell has several states in r²SCAN, and a calculation can end in one that is up to 0.1 eV per atom above the lowest, with another gap and another ranking of the magnetic orders.", "The ground state's moments on uranium are the spins alone, without the orbital moments that spin–orbit coupling brings. The real moments on uranium, and their order, may be quite different, or they may vanish.", "With moments on an open 5f shell, the gap in r²SCAN+rVV10 was typically one to two thirds of HSE06's in our tests, both without spin–orbit coupling, which may narrow them.", "With spin–orbit coupling a gap in r²SCAN+rVV10 is usually too narrow, so it needn't be nearer the real one than the gap without.", "r²SCAN+rVV10 can choose the wrong magnetic order, or give one to a crystal that really has none."], "caution": "The crystal's structure or ground state is in some doubt; see the notes after the results.", "structure": {"cell": {"a": 4.51, "b": 14.922, "c": 11.671}, "sites": [["K", "4c", 0, 0.2528, 0.25], ["Li", "4c", 0, 0.5351, 0.25], ["U", "4a", 0, 0, 0], ["Te", "4c", 0, 0.9336, 0.25], ["Te", "8f", 0, 0.3666, 0.5531]], "relaxed_in": "r²SCAN+rVV10", "starting_structure": "a calculated one from the Open Quantum Materials Database"}, "ground_state": {"method": "r²SCAN+rVV10", "program": "dft", "energy_above_hull_meV_per_atom": 11, "magnetic_order": "antiferromagnetic"}, "notes_on_the_results": {"notes": ["The script that sets up and analyses its runs stopped with an error, which tells nothing about the crystal or the program.", "The remaining notes are on the crystal's structure and ground state.", "The ground state's band edges weren't searched for again with spin–orbit coupling, so its gap with that may be too wide."]}, "run_times": {"this_calculation": ["r²SCAN+rVV10 single point, 12 runs (spin-polarised): from 17 s (12 atoms, 81 k-points) to 48 s (24 atoms, 32 k-points) on 16 vCPUs, summing to 6.5 min.", "UppASD, classical Heisenberg Monte Carlo temperature scan with the model's ground state, unfinished (4 spins and 8 couplings per cell, supercells of some thousands of spins): 91 s on 16 vCPUs (AMD EPYC).", "Together these used 2.1 vCPU-hours."]}}